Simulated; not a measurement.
{"formula": "Ra2Cu2AmNbO8", "space_group": "P4/mmm", "property": "magnetic ground state among collinear orders", "method": {"name": "r²SCAN", "program": "dft", "known_error": "On compounds of Ce, Yb and the actinides in our tests, it told rightly whether a magnet has a net moment or is an antiferromagnet in 29 of 41, and gave moments to 30 of 43 that have no magnetic order."}, "notes": ["The moments are spins alone, and a site's is that within a sphere whose radius is about 0.4 of its atom's shortest bond.", "The values with spin–orbit coupling rest on a further run, with no atom moved and the spins started along c. All the others leave it out.", "Nearly all the compounds of Am and Ra from which the hull is built are copies of like elements' compounds, so a missing competing phase is likelier than usual.", "r²SCAN binds monovalent Cu in oxides too weakly against divalent Cu and the metal, by about 0.1 eV for each Cu atom in our test against measurement. So it makes Cu₂O unstable against CuO and Cu, though the real one is stable.", "A partly filled 5f shell has several states in r²SCAN, and a calculation can end in one that is up to 0.1 eV per atom above the lowest, with another gap and another ranking of the magnetic orders. In our tests against measurement, r²SCAN bound trivalent americium too weakly, by about 0.8 eV for each Am atom, and tetravalent by 0.4. So it can make americium divalent where it really isn't.", "The moments on americium are the spins alone, without the orbital moment. In trivalent americium, the usual kind, the orbital moment cancels the spin, so americium may really have no moment.", "The fillings of the 5f orbitals in these states weren't compared, so some of the difference between them may not be a coupling of the spins.", "r²SCAN puts the filled 5f levels of americium too high and the empty ones too low, which can close a gap.", "Without a U, r²SCAN can turn an insulating oxide or halide with moments into a metal.", "r²SCAN can give a metal moments that are too large, or that the real one lacks, and can choose the wrong order."], "caution": "Some of these results are doubtful; see the notes after them.", "structure": {"cell": {"a": 3.976, "c": 12.281}, "sites": [["Ra", "2g", 0, 0, 0.3042], ["Cu", "2h", 0.5, 0.5, 0.1288], ["Am", "1a", 0, 0, 0], ["Nb", "1d", 0.5, 0.5, 0.5], ["O", "2e", 0, 0.5, 0.5], ["O", "2h", 0.5, 0.5, 0.34], ["O", "4i", 0, 0.5, 0.1185]], "relaxed_in": "r²SCAN", "starting_structure": "a guess, made by putting other elements into another crystal's structure, with its cell estimated from like compounds, by learned potentials and a fit to DFT's volumes"}, "values": {"magnetic_order": "antiferromagnetic", "kind_of_order_is_decided_in_this_method": true, "net_moment_μB_per_formula_unit": 0.0, "site_moments_μB": {"Cu": [0.42, -0.42], "Am": [5.39, -5.39]}, "with_spin_orbit": {"sizes_of_spin_moments_μB": {"Cu": 0.38, "Am": 5.14}}, "without_it_on_the_same_k_points": {"sizes_of_spin_moments_μB": {"Cu": 0.42, "Am": 5.39}}, "list_of_orders": [{"order": "spins opposed in none of the Cu–Cu pairs at 3.10 Å, half of the Am–Cu pairs at 3.21 Å, all of the Cu–Cu pairs at 3.97 Å, all of the Am–Am pairs at 3.97 Å and none of the Cu–Cu pairs at 9.21 Å", "energy_meV_per_magnetic_atom": -47}, {"order": "the ground state's order (spins opposed in none of the Cu–Cu pairs at 3.10 Å, half of the Am–Cu pairs at 3.21 Å, all of the Cu–Cu pairs at 3.97 Å, all of the Am–Am pairs at 3.97 Å and all of the Cu–Cu pairs at 9.21 Å)", "energy_meV_per_magnetic_atom": -47}, {"order": "spins opposed in all of the Cu–Cu pairs at 3.10 Å, half of the Am–Cu pairs at 3.21 Å, all of the Cu–Cu pairs at 3.97 Å, all of the Am–Am pairs at 3.97 Å and none of the Cu–Cu pairs at 9.21 Å", "energy_meV_per_magnetic_atom": -46}, {"order": "parallel spins (0.1 μB on Cu)", "energy_meV_per_magnetic_atom": 0}]}, "ground_state": {"method": "r²SCAN", "program": "dft", "energy_above_hull_meV_per_atom": 15}, "notes_on_the_results": {"notes": ["By their coarse meshes of k-points, the list's energies can be several meV off.", "Spins are opposed in all of the Am–Am pairs at 3.98 Å and in none at 5.62 Å. The spins form alternating (111) layers, 2.7 Å apart. The pairs that O bridges at over 140° are Cu–O–Cu at 3.98 Å (173°), all opposed.", "This is the lowest state found from 15 collinear starts. The list's distances and energies, per Am, are from rougher runs with fewer k-points, on the structure relaxed from parallel spins. With the two compared states relaxed and with the full k-points, this state lies 58 meV per Am below parallel spins. The list leaves out further states, from 0.0 up.", "Spin–orbit coupling takes the ground state's density of states at the Fermi level from 0.18 to 0.13 per eV per atom."]}}